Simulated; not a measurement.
{"formula": "KPuGeO5", "space_group": "C2/c", "property": "electric field gradients and quadrupole couplings", "method": {"name": "r²SCAN+U (U = 1 eV on Pu)", "program": "dft", "known_error": "In our tests on 74 crystals, none a known magnet or with a U, 83 quadrupole couplings lay typically 10% from the measured ones, but small ones can be far off, and in four salts with nearly degenerate d orbitals Fe's Mössbauer splittings were mostly 1.6 to 3 times too large."}, "notes": ["The gradients are for atoms at rest. Vzz is the tensor's principal value of largest size. A coupling is the size of eQVzz/h, for the isotope's tabulated quadrupole moment Q (Stone, IAEA, INDC(NDS)-0833, 2021). A site's number counts its element's sites in the structure's order.", "Spin–orbit coupling is left out, which can move the gradients at and beside Pu. In our tests it moved some heavy elements' by next to nothing, and Bi's in Bi₂Se₃ by over half.", "The gradients are those of the magnetic state, whose order, uneven filling of the orbitals or slight distortion can give a site a gradient or an asymmetry that the structure's symmetry forbids. Where it makes a site's atoms differ, the largest is given. An NQR line leaves out the hyperfine field of that order, which would split it.", "The remaining notes are on the crystal's structure and ground state.", "r²SCAN+U can choose the wrong magnetic order, or give one to a crystal that really has none."], "caution": "Some of these results are doubtful; see the notes after them.", "structure": {"cell": {"a": 7.277, "b": 9.614, "c": 7.844, "beta": 115.14}, "sites": [["K", "4e", 0, 0.3355, 0.25], ["Pu", "4a", 0, 0, 0], ["Ge", "4e", 0, 0.6879, 0.25], ["O", "4e", 0, 0.0674, 0.25], ["O", "8f", 0.0932, 0.2069, 0.6197], ["O", "8f", 0.191, 0.424, 0.9028]], "relaxed_in": "r²SCAN+U (U = 1 eV on Pu)", "starting_structure": "a calculated one from the Alexandria database"}, "values": {"sites": {"K": {"Vzz_1e21_V_per_m2": 3.07, "asymmetry": 0.54, "Vzz_axis": "at 90° to its shortest bond (to O)", "isotope": "39K", "quadrupole_coupling_size_MHz": 4.48, "highest_NQR_line_MHz": 2.34}, "Pu": {"Vzz_1e21_V_per_m2": null}, "Ge": {"Vzz_1e21_V_per_m2": -1.48, "asymmetry": 0.49, "isotope": "73Ge", "quadrupole_coupling_size_MHz": 7.0, "highest_NQR_line_MHz": 1.14}, "O1": {"Vzz_1e21_V_per_m2": 5.2, "asymmetry": 0.46, "isotope": "17O", "quadrupole_coupling_size_MHz": 3.22, "highest_NQR_line_MHz": 0.93}, "O2": {"Vzz_1e21_V_per_m2": 8.98, "asymmetry": 0.3, "isotope": "17O", "quadrupole_coupling_size_MHz": 5.56, "highest_NQR_line_MHz": 1.64}, "O3": {"Vzz_1e21_V_per_m2": 9.45, "asymmetry": 0.18, "isotope": "17O", "quadrupole_coupling_size_MHz": 5.85, "highest_NQR_line_MHz": 1.74}}}, "ground_state": {"method": "r²SCAN+U", "program": "dft", "energy_above_hull_meV_per_atom": 67, "magnetic_order": "ferromagnetic"}, "notes_on_the_results": {"notes": ["In 10²¹ V/m², Vzz comes out as +25.5 (asymmetry 0.86) at Pu. That isn't given as a value, since the f shell may be partly filled, and this calculation can't be relied on for which of its orbitals are filled.", "Where the asymmetry is near 1, Vzz's sign and axis say little.", "The remaining notes are on the crystal's structure and ground state.", "The ground state's moments on plutonium are the spins alone, without the orbital moments that spin–orbit coupling brings. The real moments on plutonium, and their order, may be quite different, or they may vanish.", "The electrons with a U may settle in several states, and this is the lowest that a search found in this cell."]}, "run_times": {"this_property": ["r²SCAN+U single point with electric field gradients (16 atoms, 288 k-points, spin-polarised): 1.7 min on 16 vCPUs (Intel Xeon)."]}}